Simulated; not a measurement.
{"formula": "Ga4TiO8", "space_group": "C2/m", "property": "point defect", "of": {"defect": "Al on Ti's site"}, "method": {"name": "HSE06 supercell at one k-point, with the atoms held where r²SCAN left them after a search in PBEsol, and corrected for its size", "program": "VASP 6.6.1, with our DFT code for the band gap and the permittivities, and pydefect 0.10.1 for the correction", "known_error": "Only two deep acceptors' levels were checked, which were 0.06 and 0.13 eV deeper than measured; it binds localised holes less deeply than our study in r²SCAN, by up to 2 eV in the widest gaps."}, "notes": ["Charges from +1 to −1 were calculated, in a supercell of 65 atoms whose images lie 9.5 Å apart. There, at one mean-value k-point, away from Γ, VASP relaxed eight defect structures with PBEsol, and then, with r²SCAN, the best at each charge that the defect held. A relaxation stops, often at its first step in the second functional, once it is predicted to gain under 4 meV more in the first or 8 meV in the second, and that gain is counted. One that runs out of steps may have up to 50 meV left. The size correction (after Kumagai and Oba) uses a static permittivity of 10 to 79 by axis.", "Only the nearest neighbours are listed, so longer bonds may be left out.", "In such a compound of Ti, HSE06's gap may be too wide as well as too narrow, and the levels' depths err with it.", "The remaining notes are on the crystal's structure and ground state.", "The gap in r²SCAN is typically 20 to 30% too narrow, by our tests."], "caution": "Some of these results are doubtful; see the notes after them.", "structure": {"cell": {"a": 12.234, "b": 3.023, "c": 9.495, "beta": 124.29}, "sites": [["Ga", "4i", 0.2402, 0, 0.6362], ["Ga", "4i", 0.4642, 0, 0.2877], ["Ti", "2a", 0, 0, 0], ["O", "4i", 0.1076, 0, 0.6891], ["O", "4i", 0.1657, 0, 0.2202], ["O", "4i", 0.3547, 0, 0.5406], ["O", "4i", 0.4428, 0, 0.0794]], "relaxed_in": "r²SCAN", "starting_structure": "a calculated one from the Materials Project"}, "values": {"host_band_gap_eV": 4.26, "stable_charges": [0, -1], "further_charges_may_be_stable": true, "transition_levels": [{"charges": "0/-1", "above_valence_band_eV": 0.96, "below_conduction_band_eV": 3.3}]}, "ground_state": {"method": "r²SCAN", "program": "our DFT code", "energy_above_hull_meV_per_atom": 5, "magnetic_order": "none"}, "notes_on_the_results": {"notes": ["VASP then ran HSE06 on three of the defect's structures and on the perfect cell, with the atoms held. Those are the states that were stable in r²SCAN or might become so, and the hybrid hasn't tested any other charge. The valence-band top is the perfect cell's highest level, moved by r²SCAN's step from its k-point to the true top, and the gap of 4.3 eV is HSE06's by our DFT code.", "As the Fermi level rises through the gap, the defect's charge goes from 0 to −1. (0/−1) lies 0.96 eV above the valence-band top and 3.30 eV below the conduction-band bottom. No positive state was found to be stable in the gap (but no starting structure put a second hole into the first one's distortion).", "Counting from the valence-band top, the study from r²SCAN's energies, in the same gap, has (0/−1) at 1.37 eV. That study's energy at a charge of 0 isn't plain r²SCAN's, whose self-interaction tends to spread a carrier. The trapped hole's energy is taken from its orbital, as calculated in the same structure without that carrier.", "At a charge of −1, it has 6 O at 1.88 to 1.96 Å, where Ti had 6 O at 1.92 to 1.98 Å. At a charge of 0, with one unpaired electron and 75% of the atoms' spin on one O, it has 6 O at 1.82 to 1.98 Å, where Ti had 6 O at 1.92 to 1.98 Å.", "With self-interaction taken out, the study in r²SCAN traps a hole 1.37 eV from the valence-band top, at a charge of 0. Methods can differ by half an eV or more on such a carrier, even on one structure.", "At a charge of +1, r²SCAN's own state would be stable. It is left out, since this method can't put a further hole's energy on the same footing as the trapped first one's, so the defect may well turn positive."]}, "run_times": {"this_property": ["Our DFT code, r²SCAN single point (13 atoms, 81 k-points): 9 s on 4 vCPUs (AMD EPYC).", "Our DFT code, HSE06 single point with band energies (13 atoms, 81 k-points, bands at 1 k-point): 51 s on 16 vCPUs (AMD EPYC).", "Our DFT code, r²SCAN single point with band energies (13 atoms, 135 k-points, bands at 4 k-points): 10 s on 4 vCPUs (AMD EPYC).", "Our DFT code, r²SCAN DFPT Γ-point phonons, permittivity and Born charges with their ground state (13 atoms, 81 k-points, further k-points of its own for the field's response): 31 s on 16 vCPUs (AMD EPYC).", "Our DFT code, r²SCAN DFPT Γ-point phonons with their ground state (13 atoms, 240 k-points): 30 s on 16 vCPUs (AMD EPYC).", "pydefect, finite-size charge corrections, 17 runs: 2 to 4 s each on 4 vCPUs (AMD EPYC), summing to 54 s.", "Its runs, timed or not, include those on the perfect crystal, and the semilocal search for the defect's structures."]}}